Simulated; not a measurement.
{"formula": "NaHfVSe4", "space_group": "Cm", "property": "relaxed structure and formation energy", "method": {"name": "r²SCAN+rVV10", "program": "dft"}, "notes": ["A learned potential took the relaxation's first steps, and DFT finished it. No distortion of lower symmetry was looked for, except any that an order of spins or orbitals brings, so the crystal may be unstable against one.", "The values with spin–orbit coupling rest on a further run, with no atom moved and the spins started along c. All the others leave it out.", "The hull is built from a list of measured and predicted phases of these elements, in the same method. Most of those were relaxed by a learned potential and then loosely by DFT, which in a few left the potential's cell as it was.", "In our tests the cohesive energies of 22 transition metals missed by 0.4 eV per atom on average, and a compound carries its elements' errors in proportion.", "A label such as Se1 counts that element's sites, in the structure's order.", "The formation energy is relative to bcc Na, hcp Hf, bcc V and trigonal Se.", "Our list of phases has no other structure of this formula, so none was compared.", "Its gap is called direct or indirect in the zone of the magnetic cell, which is twice as large as the crystal's primitive cell and folds its bands.", "Its two gaps alone don't show whether spin–orbit coupling has inverted the bands.", "r²SCAN+rVV10 can choose the wrong magnetic order, or give one to a crystal that really has none."], "caution": "Some of these results are doubtful; see the notes after them.", "values": {"formation_energy_eV_per_atom": -1.313, "energy_above_hull_meV_per_atom": 35, "cohesive_energy_eV_per_atom": 4.68, "band_gap_eV": 0.25, "gap_is_direct": true, "least_direct_gap_eV": 0.25, "density_g_per_cm3": 5.53, "volume_Å3_per_atom": 24.39, "magnetic_order": "antiferromagnetic", "kind_of_order_is_decided_in_this_method": true, "net_moment_μB_per_formula_unit": 0.0, "formation_energy_with_spin_orbit_eV_per_atom": -1.311, "band_gap_with_spin_orbit_eV": 0.13, "dimensions_of_bonding": 3, "is_polar": true, "nearest_neighbours_Å": {"V–Se": 2.58, "Hf–Se": 2.63, "Na–Se": 2.94}, "neighbours": {"Na": "6 Se (3 at 2.94, 2 at 2.97 and 1 at 3.07 Å) [NaSe₆ trigonal prism]", "Hf": "6 Se (3 at 2.63, 2 at 2.67 and 1 at 2.68 Å) [HfSe₆ octahedron]", "V": "6 Se at 2.58 to 2.62 Å [VSe₆ octahedron]", "Se1": "2 V at 2.58 Å, 1 Hf at 2.63 Å and 1 Na at 2.94 Å", "Se2": "2 V at 2.59 Å, 1 Hf at 2.68 Å and 2 Na at 2.94 Å", "Se3": "1 V at 2.62 Å, 2 Hf at 2.67 Å and 2 Na at 2.97 Å", "Se4": "1 V at 2.61 Å, 2 Hf at 2.63 Å and 1 Na at 3.07 Å"}, "shortest_distances_of_other_pairs_Å": {"Hf–V": 3.61, "Na–V": 3.62, "Na–Na": 3.72, "Hf–Hf": 3.72, "V–V": 3.72}, "lowest_mixture_of_other_formulas": [{"formula": "Na2HfSe3", "space_group": "C2/m", "share_of_atoms": 0.429, "formation_energy_eV_per_atom": -1.529, "structure_is_by_analogy": true}, {"formula": "V5Se8", "space_group": "C2/m", "share_of_atoms": 0.232, "formation_energy_eV_per_atom": -0.987, "structure_is_from": "the Materials Project"}, {"formula": "HfSe2", "space_group": "P-3m1", "share_of_atoms": 0.214, "formation_energy_eV_per_atom": -1.545, "structure_is_from": "the Materials Project"}, {"formula": "V3Se4", "space_group": "C2/m", "share_of_atoms": 0.125, "formation_energy_eV_per_atom": -1.055, "structure_is_from": "the Materials Project"}], "energy_above_that_mixture_meV_per_atom": 35}, "structure": {"cell": {"a": 14.484, "b": 3.716, "c": 6.393, "beta": 97.04}, "sites": [["Na", "2a", 0, 0, 0], ["Hf", "2a", 0.2511, 0, 0.4094], ["V", "2a", 0.749, 0, 0.8924], ["Se", "2a", 0.1438, 0, 0.712], ["Se", "2a", 0.3518, 0, 0.0846], ["Se", "2a", 0.6444, 0, 0.1997], ["Se", "2a", 0.8599, 0, 0.599]], "relaxed_in": "r²SCAN+rVV10", "before_relaxation": {"source": "a calculated one, made by putting other elements into a structure from the Materials Project or the Crystallography Open Database and relaxing it with the learned potential PET-OMat", "space_group": "Cm", "cell": {"a": 14.887, "b": 3.731, "c": 6.396, "beta": 97.69}, "sites": [["Na", "2a", 0, 0, 0], ["Hf", "2a", 0.2515, 0, 0.4023], ["V", "2a", 0.7513, 0, 0.8792], ["Se", "2a", 0.1471, 0, 0.7023], ["Se", "2a", 0.3508, 0, 0.0777], ["Se", "2a", 0.6483, 0, 0.1837], ["Se", "2a", 0.8598, 0, 0.592]]}}, "notes_on_the_results": {"notes": ["Through its 6 Se, Na shares a face with 1 V, edges with 2 Na, 1 Hf and 2 V, and corners with 7 Hf and 2 V. Through its 6 Se, Hf shares edges with 1 Na, 2 Hf and 4 V, and corners with 7 Na. Through its 6 Se, V shares a face with 1 Na, edges with 2 Na, 4 Hf and 2 V, and corners with 2 Na.", "Calculated moments can open a gap as narrow as this crystal's in one that is really a metal, as r²SCAN's do in TaSe₂, though a real gap may also be wider."], "on_the_method": {"known_error": "On compounds with a large volume per atom in our tests, it missed measured formation enthalpies by 0.06 eV per atom and volumes by 1.7% on average. Its competing phases and elements may have used any of our builds. Put on one zero, their energies agreed within 0.13 meV per atom in nine of ten, but about one magnetic run in fifty ended in another state."}}, "run_times": {"relaxation_and_ground_state": ["r²SCAN+rVV10 single point, 4 runs (7 atoms): from 12 s (80 k-points, light settings) to 26 s (60 k-points, spin-polarised) on 4 vCPUs, summing to 63 s.", "r²SCAN+rVV10 single point, 11 runs (spin-polarised): from 5 s (7 atoms, 192 k-points, light settings) to 2.4 min (28 atoms, 48 k-points, light settings) on 16 vCPUs, summing to 4.3 min.", "r²SCAN+rVV10 relaxation (7 atoms, 120 k-points, spin-polarised, 6 steps): 31 s on 16 vCPUs (Intel Xeon).", "r²SCAN+rVV10 single point with band energies, 3 runs (14 atoms, spin-polarised): from 17 s (120 k-points, bands at 20 k-points) to 63 s (120 k-points, bands at 138 k-points) on 16 vCPUs, summing to 99 s.", "r²SCAN+rVV10+SOC single point with band energies, 2 runs (14 atoms, 48 k-points): 24 s (bands at 10 k-points) and 64 s (with a search for the band edges over many further k-points) on 16 vCPUs.", "Together these used 2.2 vCPU-hours."]}}